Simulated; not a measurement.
{"material": "Mo(110) on Si-ended CoSi(111) (FeSi structure)", "family": "metal films on silicides and a germanide", "design": {"metal": "Mo(110)", "substrate": "CoSi(111):Si"}, "interface": "Mo(110) on Si-ended CoSi(111) (FeSi structure)", "metal_structure": "bcc", "model": "A clean film on a clean face, at 0 K. It is strained to a common cell with at least six of its atoms to a layer, and never to a smaller one or a multiple of that, even where the two lattices match, so it usually meets the face at many different sites. The work of adhesion is the work to part them, or twice the metal's surface energy if that is less. The contact angle follows from it by the Young–Dupré equation.", "method": "r²SCAN+rVV10 with PAW at 450 eV, in the DFT code. The learned potential PET-MAD searched for the face's reconstruction and the film's placing, and DFT relaxed the lowest that it found, with the ceramic's lower half held and the film's outer layers rigid. There is no dipole correction. Each material's crystal and surface energy, and an insulator's band edges, were calculated once beforehand, and aren't among this design's timed runs.", "check_against_measurements": {"summary": "No measurement of wetting was found for these crystals, so the values are unchecked. On insulating oxides and halides, the same method's changes were 0.73 J/m² off, against 0.84 for predicting none.", "properties": {}}, "warnings": ["This face's ending names its highest atoms, or an ionic crystal's highest cation, which needn't make up its whole outer plane."], "work_of_adhesion_J_per_m2": 4.62, "work_to_part_J_per_m2": 4.62, "work_to_part_before_sides_relax_J_per_m2": 5.26, "work_to_part_by_PET_MAD_J_per_m2": 3.9, "contact_angle_degrees": 68, "metal_surface_energy_J_per_m2": 3.37, "ceramic_surface_energy_mean_of_both_faces_J_per_m2": 2.83, "first_layer_above_highest_ceramic_atom_angstrom": 1.64, "first_layer_to_nearest_ceramic_atom": {"Mo–Co": {"least_angstrom": 2.37, "mean_angstrom": 2.65}, "Mo–Si": {"least_angstrom": 2.38, "mean_angstrom": 2.74}}, "in_the_top_angstrom_of_a_cell_of_the_bare_face": "1 Si and 3 Co", "area_angstrom2": 99.5, "film_principal_strains": [0.0654, -0.0454], "angle_as_laid_between_film_shortest_in_plane_bond_and_face_shortest_repeat_degrees": 0.0, "k_mesh": [4, 2, 1], "crystals": ["CoSi is indexed in P213, with a = 4.376 Å, as DFT relaxed it. It started from the Crystallography Open Database's entry 1010036, which PET-MAD relaxed first."], "structure_relaxed_by_PET_MAD": {"cell_angstrom": [[6.188, 0.0, 0.0], [-3.094, 16.077, 0.0], [0.0, 0.0, 28.763]], "elements": ["Co", "Co", "Co", "Si", "Si", "Si", "Si", "Si", "Si", "Si", "Si", "Si", "Co", "Co", "Co", "Co", "Co", "Co", "Co", "Co", "Co", "Si", "Si", "Si", "Co", "Co", "Co", "Si", "Si", "Si", "Si", "Si", "Si", "Si", "Si", "Si", "Co", "Co", "Co", "Co", "Co", "Co", "Co", "Co", "Co", "Si", "Si", "Si", "Co", "Co", "Co", "Si", "Si", "Si", "Si", "Si", "Si", "Si", "Si", "Si", "Co", "Co", "Co", "Co", "Co", "Co", "Co", "Co", "Co", "Si", "Si", "Si", "Co", "Co", "Co", "Si", "Si", "Si", "Si", "Si", "Si", "Si", "Si", "Si", "Co", "Co", "Co", "Co", "Co", "Co", "Co", "Co", "Co", "Si", "Si", "Si", "Mo", "Mo", "Mo", "Mo", "Mo", "Mo", "Mo", "Mo", "Mo", "Mo", "Mo", "Mo", "Mo", "Mo", "Mo", "Mo", "Mo", "Mo", "Mo", "Mo", "Mo", "Mo", "Mo", "Mo", "Mo", "Mo", "Mo", "Mo", "Mo", "Mo", "Mo", "Mo", "Mo", "Mo", "Mo", "Mo", "Mo", "Mo", "Mo", "Mo", "Mo", "Mo", "Mo", "Mo", "Mo", "Mo", "Mo", "Mo", "Mo", "Mo", "Mo", "Mo", "Mo", "Mo", "Mo", "Mo"], "positions_angstrom": [[-0.001, 14.29, 5.5], [-0.001, 3.572, 5.5], [3.093, 8.931, 5.5], [3.705, 10.983, 5.999], [3.705, 0.265, 5.999], [0.61, 5.624, 5.999], [-2.084, 13.793, 5.998], [4.104, 3.075, 5.998], [1.01, 8.434, 5.998], [1.471, 12.734, 5.998], [1.471, 2.016, 5.998], [4.565, 7.375, 5.998], [-0.695, 12.11, 6.777], [5.493, 1.392, 6.777], [2.399, 6.751, 6.777], [2.234, 14.778, 6.777], [2.234, 4.06, 6.777], [-0.86, 9.419, 6.777], [-1.54, 15.982, 6.778], [4.648, 5.263, 6.778], [1.554, 10.622, 6.778], [-0.001, 14.29, 7.635], [-0.001, 3.572, 7.635], [3.093, 8.931, 7.635], [3.094, 12.504, 7.872], [3.094, 1.786, 7.872], [-0.001, 7.145, 7.872], [-2.514, 14.635, 8.521], [3.674, 3.917, 8.521], [0.58, 9.276, 8.521], [0.957, 11.942, 8.521], [0.957, 1.223, 8.521], [4.052, 6.582, 8.521], [-1.539, 10.935, 8.521], [4.649, 0.217, 8.521], [1.555, 5.576, 8.521], [-0.648, 15.706, 9.318], [-0.648, 4.988, 9.318], [2.446, 10.347, 9.318], [-0.902, 13.022, 9.318], [5.286, 2.304, 9.318], [2.192, 7.663, 9.318], [1.549, 14.144, 9.318], [1.549, 3.426, 9.318], [-1.545, 8.785, 9.318], [3.094, 12.505, 10.128], [3.094, 1.786, 10.128], [0.0, 7.146, 10.128], [0.0, 10.718, 10.363], [0.0, 0.0, 10.363], [3.094, 5.359, 10.363], [0.588, 12.822, 11.07], [0.595, 2.106, 11.061], [3.676, 7.47, 11.071], [0.978, 15.529, 11.064], [0.988, 4.819, 11.066], [4.064, 10.167, 11.074], [-1.563, 14.516, 11.065], [4.628, 3.797, 11.066], [1.523, 9.156, 11.077], [2.445, 13.912, 11.866], [2.459, 3.19, 11.854], [-0.66, 8.544, 11.854], [2.196, 11.236, 11.834], [2.205, 0.521, 11.841], [-0.878, 5.886, 11.861], [-1.566, 12.371, 11.83], [4.634, 1.647, 11.84], [1.538, 7.011, 11.863], [-0.034, 10.725, 12.661], [0.003, 0.01, 12.657], [3.148, 5.359, 12.658], [0.006, 14.288, 12.775], [0.02, 3.567, 12.743], [3.076, 8.921, 12.794], [3.631, 11.036, 13.688], [3.678, 0.328, 13.634], [0.61, 5.674, 13.664], [-2.132, 13.768, 13.641], [4.097, 3.032, 13.696], [0.955, 8.352, 13.742], [1.546, 12.748, 13.703], [1.605, 2.011, 13.676], [4.645, 7.354, 13.669], [-0.768, 12.169, 14.317], [5.491, 1.404, 14.342], [2.45, 6.723, 14.358], [2.27, 14.811, 14.436], [2.258, 4.122, 14.367], [-0.894, 9.43, 14.387], [-1.538, 15.961, 14.357], [4.734, 5.192, 14.418], [1.511, 10.631, 14.316], [0.043, 14.321, 14.962], [0.141, 3.478, 14.915], [3.038, 8.906, 14.982], [-0.237, 28.243, 16.395], [1.135, 26.021, 16.786], [2.967, 28.198, 16.651], [0.459, 21.296, 16.623], [2.277, 23.568, 16.454], [-2.077, 25.834, 16.592], [1.761, 18.986, 16.691], [3.699, 21.407, 16.508], [-0.82, 23.588, 16.845], [1.501, 14.383, 16.875], [3.224, 16.664, 16.585], [4.971, 18.898, 16.683], [4.469, 14.369, 16.611], [0.14, 16.689, 16.483], [-1.817, 28.148, 18.816], [-0.516, 25.91, 18.829], [1.262, 28.203, 18.806], [-1.022, 21.259, 18.84], [0.796, 23.586, 18.797], [2.581, 25.889, 18.843], [0.301, 18.963, 18.811], [2.074, 21.29, 18.774], [3.825, 23.56, 18.832], [-0.101, 14.408, 18.85], [1.67, 16.697, 18.827], [3.401, 18.986, 18.775], [3.027, 14.389, 18.863], [4.762, 16.668, 18.791], [-0.323, 28.174, 21.041], [1.003, 25.877, 21.041], [2.771, 28.174, 21.041], [0.561, 21.284, 21.041], [2.329, 23.58, 21.041], [-2.091, 25.877, 21.041], [1.887, 18.987, 21.041], [3.655, 21.284, 21.041], [-0.765, 23.58, 21.041], [1.445, 14.393, 21.041], [3.213, 16.69, 21.041], [4.981, 18.987, 21.041], [4.539, 14.393, 21.041], [0.119, 16.69, 21.041], [-1.87, 28.174, 23.264], [-0.544, 25.877, 23.264], [1.224, 28.174, 23.264], [-0.986, 21.284, 23.264], [0.782, 23.58, 23.264], [2.55, 25.877, 23.264], [0.34, 18.987, 23.264], [2.108, 21.284, 23.264], [3.876, 23.58, 23.264], [-0.102, 14.393, 23.264], [1.666, 16.69, 23.264], [3.434, 18.987, 23.264], [2.992, 14.393, 23.264], [4.76, 16.69, 23.264]]}, "structure_relaxed_by_DFT": {"cell_angstrom": [[6.188, 0.0, 0.0], [-3.094, 16.077, 0.0], [0.0, 0.0, 28.763]], "elements": ["Co", "Co", "Co", "Si", "Si", "Si", "Si", "Si", "Si", "Si", "Si", "Si", "Co", "Co", "Co", "Co", "Co", "Co", "Co", "Co", "Co", "Si", "Si", "Si", "Co", "Co", "Co", "Si", "Si", "Si", "Si", "Si", "Si", "Si", "Si", "Si", "Co", "Co", "Co", "Co", "Co", "Co", "Co", "Co", "Co", "Si", "Si", "Si", "Co", "Co", "Co", "Si", "Si", "Si", "Si", "Si", "Si", "Si", "Si", "Si", "Co", "Co", "Co", "Co", "Co", "Co", "Co", "Co", "Co", "Si", "Si", "Si", "Co", "Co", "Co", "Si", "Si", "Si", "Si", "Si", "Si", "Si", "Si", "Si", "Co", "Co", "Co", "Co", "Co", "Co", "Co", "Co", "Co", "Si", "Si", "Si", "Mo", "Mo", "Mo", "Mo", "Mo", "Mo", "Mo", "Mo", "Mo", "Mo", "Mo", "Mo", "Mo", "Mo", "Mo", "Mo", "Mo", "Mo", "Mo", "Mo", "Mo", "Mo", "Mo", "Mo", "Mo", "Mo", "Mo", "Mo", "Mo", "Mo", "Mo", "Mo", "Mo", "Mo", "Mo", "Mo", "Mo", "Mo", "Mo", "Mo", "Mo", "Mo", "Mo", "Mo", "Mo", "Mo", "Mo", "Mo", "Mo", "Mo", "Mo", "Mo", "Mo", "Mo", "Mo", "Mo"], "positions_angstrom": [[-0.001, 14.29, 5.5], [-0.001, 3.572, 5.5], [3.093, 8.931, 5.5], [3.705, 10.983, 5.999], [3.705, 0.265, 5.999], [0.61, 5.624, 5.999], [-2.084, 13.793, 5.998], [4.104, 3.075, 5.998], [1.01, 8.434, 5.998], [1.471, 12.734, 5.998], [1.471, 2.016, 5.998], [4.565, 7.375, 5.998], [-0.695, 12.11, 6.777], [5.493, 1.392, 6.777], [2.399, 6.751, 6.777], [2.234, 14.778, 6.777], [2.234, 4.06, 6.777], [-0.86, 9.419, 6.777], [-1.54, 15.982, 6.778], [4.648, 5.263, 6.778], [1.554, 10.622, 6.778], [-0.001, 14.29, 7.635], [-0.001, 3.572, 7.635], [3.093, 8.931, 7.635], [3.094, 12.504, 7.872], [3.094, 1.786, 7.872], [-0.001, 7.145, 7.872], [-2.514, 14.635, 8.521], [3.674, 3.917, 8.521], [0.58, 9.276, 8.521], [0.957, 11.942, 8.521], [0.957, 1.223, 8.521], [4.052, 6.582, 8.521], [-1.539, 10.935, 8.521], [4.649, 0.217, 8.521], [1.555, 5.576, 8.521], [-0.648, 15.706, 9.318], [-0.648, 4.988, 9.318], [2.446, 10.347, 9.318], [-0.902, 13.022, 9.318], [5.286, 2.304, 9.318], [2.192, 7.663, 9.318], [1.549, 14.144, 9.318], [1.549, 3.426, 9.318], [-1.545, 8.785, 9.318], [3.094, 12.505, 10.128], [3.094, 1.786, 10.128], [0.0, 7.146, 10.128], [0.0, 10.718, 10.363], [0.0, 0.0, 10.363], [3.094, 5.359, 10.363], [0.592, 12.814, 11.066], [0.597, 2.1, 11.058], [3.68, 7.461, 11.07], [0.979, 15.529, 11.061], [0.99, 4.818, 11.062], [4.068, 10.172, 11.068], [-1.568, 14.516, 11.06], [4.627, 3.797, 11.062], [1.517, 9.156, 11.075], [2.448, 13.911, 11.873], [2.465, 3.19, 11.862], [-0.658, 8.545, 11.865], [2.194, 11.236, 11.844], [2.201, 0.523, 11.852], [-0.879, 5.882, 11.869], [-1.565, 12.365, 11.841], [4.632, 1.641, 11.846], [1.538, 7.007, 11.866], [-0.026, 10.719, 12.671], [0.0, 0.009, 12.659], [3.151, 5.349, 12.659], [0.007, 14.281, 12.764], [0.017, 3.558, 12.739], [3.083, 8.917, 12.784], [3.636, 11.005, 13.67], [3.684, 0.305, 13.619], [0.622, 5.641, 13.64], [-2.118, 13.776, 13.63], [4.114, 3.041, 13.685], [0.985, 8.354, 13.742], [1.531, 12.76, 13.702], [1.579, 2.009, 13.656], [4.638, 7.346, 13.659], [-0.792, 12.146, 14.342], [5.468, 1.388, 14.366], [2.447, 6.678, 14.366], [2.303, 14.805, 14.449], [2.267, 4.094, 14.369], [-0.872, 9.396, 14.392], [-1.534, 15.972, 14.381], [4.747, 5.207, 14.454], [1.524, 10.656, 14.349], [0.03, 14.331, 14.941], [0.141, 3.48, 14.912], [3.055, 8.874, 14.958], [-0.249, 28.276, 16.38], [1.125, 26.038, 16.74], [2.98, 28.203, 16.609], [0.452, 21.314, 16.598], [2.262, 23.584, 16.463], [-2.091, 25.851, 16.566], [1.716, 18.997, 16.658], [3.737, 21.435, 16.471], [-0.845, 23.584, 16.806], [1.49, 14.386, 16.838], [3.239, 16.698, 16.547], [4.946, 18.929, 16.677], [4.453, 14.378, 16.602], [0.149, 16.718, 16.455], [-1.818, 28.171, 18.805], [-0.513, 25.922, 18.811], [1.265, 28.22, 18.787], [-1.028, 21.284, 18.824], [0.798, 23.604, 18.792], [2.585, 25.908, 18.811], [0.299, 18.984, 18.811], [2.078, 21.291, 18.753], [3.826, 23.57, 18.821], [-0.09, 14.416, 18.837], [1.672, 16.721, 18.802], [3.4, 18.999, 18.767], [3.036, 14.421, 18.846], [4.763, 16.675, 18.778], [-0.321, 28.187, 21.006], [1.005, 25.89, 21.006], [2.773, 28.187, 21.006], [0.563, 21.297, 21.006], [2.331, 23.593, 21.006], [-2.089, 25.89, 21.006], [1.889, 19.0, 21.006], [3.657, 21.297, 21.006], [-0.763, 23.593, 21.006], [1.447, 14.406, 21.006], [3.215, 16.703, 21.006], [4.983, 19.0, 21.006], [4.541, 14.406, 21.006], [0.121, 16.703, 21.006], [-1.868, 28.187, 23.229], [-0.542, 25.89, 23.229], [1.226, 28.187, 23.229], [-0.984, 21.297, 23.229], [0.784, 23.594, 23.229], [2.552, 25.89, 23.229], [0.342, 19.0, 23.229], [2.11, 21.297, 23.229], [3.878, 23.594, 23.229], [-0.1, 14.406, 23.229], [1.668, 16.703, 23.229], [3.436, 19.0, 23.229], [2.994, 14.406, 23.229], [4.762, 16.703, 23.229]]}, "run_times": ["search of a film's placings with PET-MAD (152 atoms): 133 s on 16 vCPUs (AMD EPYC).", "r²SCAN+rVV10 relaxation of a slab, 5 runs (56 to 152 atoms): 53 to 537 s each on 16 vCPUs (AMD EPYC, Intel Xeon)."]}